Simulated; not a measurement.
{"formula": "La8CoRh2Cu", "space_group": "P2/m", "property": "electric field gradients and quadrupole couplings", "method": {"name": "r²SCAN", "program": "dft", "known_error": "In our tests on 74 crystals, none a known magnet or with a U, 83 quadrupole couplings lay typically 10% from the measured ones, but small ones can be far off, and in four salts with nearly degenerate d orbitals Fe's Mössbauer splittings were mostly 1.6 to 3 times too large."}, "notes": ["The gradients are for atoms at rest. Vzz is the tensor's principal value of largest size. A coupling is the size of eQVzz/h, for the isotope's tabulated quadrupole moment Q (Stone, IAEA, INDC(NDS)-0833, 2021). A site's number counts its element's sites in the structure's order.", "The gradients are those of the magnetic state, whose order, uneven filling of the orbitals or slight distortion can give a site a gradient or an asymmetry that the structure's symmetry forbids. Where it makes a site's atoms differ, the largest is given. An NQR line leaves out the hyperfine field of that order, which would split it.", "The remaining notes are on the crystal's structure and ground state.", "r²SCAN puts the magnetic metals Cr, Fe and Co too low in energy beside many of their compounds, so one that has been made can seem unstable, most of all where that element is among its competing phases."], "caution": "Some of these results are doubtful; see the notes after them.", "values": {"sites": {"La1": {"Vzz_1e21_V_per_m2": 9.03, "asymmetry": 0.23, "isotope": "139La", "quadrupole_coupling_size_MHz": 45.0, "highest_NQR_line_MHz": 9.58}, "La2": {"Vzz_1e21_V_per_m2": 8.46, "asymmetry": 0.11, "isotope": "139La", "quadrupole_coupling_size_MHz": 42.2, "highest_NQR_line_MHz": 9.02}, "La3": {"Vzz_1e21_V_per_m2": -5.95, "asymmetry": 0.6, "isotope": "139La", "quadrupole_coupling_size_MHz": 29.6, "highest_NQR_line_MHz": 6.11}, "Co": {"Vzz_1e21_V_per_m2": -8.63, "asymmetry": 0.3, "isotope": "59Co", "quadrupole_coupling_size_MHz": 87.6, "highest_NQR_line_MHz": 18.6}, "Rh": {"Vzz_1e21_V_per_m2": -10.4, "asymmetry": 0.96}, "Cu": {"Vzz_1e21_V_per_m2": 5.21, "asymmetry": 0.95, "Vzz_axis": "along b", "isotope": "63Cu", "quadrupole_coupling_size_MHz": 27.7, "highest_NQR_line_MHz": 15.8}}}, "structure": {"cell": {"a": 6.29, "b": 8.7, "c": 6.89, "beta": 92.47}, "sites": [["La", "2m", 0.3746, 0, 0.7391], ["La", "2n", 0.3889, 0.5, 0.7353], ["La", "4o", 0.1102, 0.2317, 0.2413], ["Co", "1a", 0, 0, 0], ["Rh", "2l", 0.5, 0.2508, 0.5], ["Cu", "1b", 0, 0.5, 0]], "relaxed_in": "r²SCAN", "starting_structure": "a calculated one from the Alexandria database"}, "ground_state": {"method": "r²SCAN", "program": "dft", "energy_above_hull_meV_per_atom": 90, "magnetic_order": "ferromagnetic"}, "notes_on_the_results": {"notes": ["By Löwdin's projections, Cu's d orbitals hold 9.67 electrons, and dxy + dx²−y² − (dxz + dyz)/2 − dz² is +0.02, with z along the axis of Vzz. These counts move charge from anions to cations, so they compare only between sites with like neighbours, and to about 0.03 electron. A positive imbalance makes Vzz more positive, but uneven p orbitals, which aren't counted, often outweigh it.", "At La1, La2, La3, Co and Rh, a coarser mesh of k-points may change the gradient by up to a quarter, or by 0.04 × 10²¹ V/m² where it is small.", "Where the asymmetry is near 1, Vzz's sign and axis say little.", "The remaining notes are on the crystal's structure and ground state.", "DFT often gives a metal weak moments that the real one lacks, so this one's may not be real."]}, "run_times": {"this_property": ["r²SCAN single point with electric field gradients, 2 runs (12 atoms, spin-polarised): 81 s (224 k-points) and 8.9 min (500 k-points) on 16 vCPUs (AMD EPYC).", "r²SCAN single point (12 atoms, 224 k-points, spin-polarised): 3.4 min on 16 vCPUs (AMD EPYC).", "Together these used 3.6 vCPU-hours."]}}